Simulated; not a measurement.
{"formula": "ScZrAl", "space_group": "P4/nmm", "property": "relaxed structure and formation energy", "method": {"name": "r²SCAN", "program": "dft", "known_error": "On alloys and other crystals with few anions or none in our tests, it missed measured formation enthalpies by 0.05 eV per atom and volumes by 1.5% on average. Its competing phases and elements may have used any of our builds. Put on one zero, their energies agreed within 0.13 meV per atom in nine of ten, but about one magnetic run in fifty ended in another state."}, "notes": ["A learned potential took the relaxation's first steps, and DFT finished it. No distortion of lower symmetry was looked for, except any that an order of spins or orbitals brings, so the crystal may be unstable against one.", "The hull is built from a list of measured and predicted phases of these elements, in the same method. Most of those were relaxed by a learned potential and then loosely by DFT, which in a few left the potential's cell as it was.", "In our tests the cohesive energies of 22 transition metals missed by 0.4 eV per atom on average, and a compound carries its elements' errors in proportion.", "The states at the Fermi level are averaged over about 0.1 eV.", "The formation energy is relative to hcp Sc (ferromagnetic in r²SCAN, unlike the real metal; the moments lower that metal by about 40 meV per Sc atom), ω-Zr (lower in r²SCAN than its usual form) and fcc Al.", "Our list of phases has no other structure of this formula, so none was compared."], "caution": "Some of these results are doubtful; see the notes after them.", "structure": {"origin_choice": 2, "cell": {"a": 3.119, "c": 12.948}, "sites": [["Sc", "2c", 0.25, 0.25, 0.0977], ["Zr", "2c", 0.25, 0.25, 0.4087], ["Al", "2c", 0.25, 0.25, 0.748]], "relaxed_in": "r²SCAN", "before_relaxation": {"source": "a calculated one from the Alexandria database", "space_group": "P4/nmm", "origin_choice": 2, "cell": {"a": 3.13, "c": 12.861}, "sites": [["Sc", "2c", 0.25, 0.25, 0.0971], ["Zr", "2c", 0.25, 0.25, 0.4083], ["Al", "2c", 0.25, 0.25, 0.749]]}}, "values": {"formation_energy_eV_per_atom": -0.316, "energy_above_hull_meV_per_atom": 82, "cohesive_energy_eV_per_atom": 4.75, "band_gap_eV": 0.0, "states_at_fermi_level_per_eV_per_atom": 0.64, "unenhanced_sommerfeld_coefficient_mJ_per_K2_per_mol_of_atoms": 1.51, "density_g_per_cm3": 4.3, "volume_Å3_per_atom": 20.99, "magnetic_order": "ferromagnetic", "kind_of_order_is_decided_in_this_method": false, "net_moment_μB_per_formula_unit": 0.13, "dimensions_of_bonding": 3, "is_polar": false, "nearest_neighbours_Å": {"Sc–Al": 2.98, "Zr–Al": 3.0}, "neighbours": {"Sc": "4 Al at 2.98 Å and 8 Sc (4 at 3.12 and 4 at 3.36 Å) [cuboctahedron]", "Zr": "4 Al at 3.00 Å and 8 Zr (4 at 3.12 and 4 at 3.23 Å) [cuboctahedron]", "Al": "4 Sc at 2.98 Å, 4 Zr at 3.00 Å and 4 Al at 3.12 Å [cuboctahedron]"}, "lowest_mixture_of_other_formulas": [{"formula": "Zr4Al3", "space_group": "P6/mmm", "share_of_atoms": 0.467, "formation_energy_eV_per_atom": -0.512, "structure_is_from": "the Materials Project"}, {"formula": "Sc3Al", "space_group": "P6_3/mmc", "share_of_atoms": 0.444, "formation_energy_eV_per_atom": -0.295, "structure_is_from": "the Materials Project"}, {"formula": "Zr3Al", "space_group": "Pm-3m", "share_of_atoms": 0.089, "formation_energy_eV_per_atom": -0.309, "structure_is_from": "the Materials Project"}], "energy_above_that_mixture_meV_per_atom": 82}, "notes_on_the_results": {"notes": ["The magnetic order is undecided, since the lowest states are too close to rank with confidence. DFT often gives a metal weak moments that the real one lacks, so this one's may not be real."]}, "run_times": {"relaxation_and_ground_state": ["The learned potential PET-MAD, first guess at the structure, which DFT may not use (6 atoms): 13 s on 4 vCPUs (AMD EPYC).", "r²SCAN single point, 9 runs: from 6 s (6 atoms, 72 k-points, spin-polarised) to 2.0 min (12 atoms, 128 k-points, spin-polarised, light settings) on 4 vCPUs, summing to 4.0 min.", "r²SCAN single point (12 atoms, 128 k-points, spin-polarised, light settings): 32 s on 16 vCPUs (Intel Xeon).", "r²SCAN relaxation (6 atoms, 288 k-points, spin-polarised, 5 steps): 15 s on 16 vCPUs (Intel Xeon).", "r²SCAN single point with band energies (6 atoms, 676 k-points, bands at 198 k-points, spin-polarised): 14 s on 16 vCPUs (Intel Xeon).", "Together these used 33 vCPU-minutes."]}}